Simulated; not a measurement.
{"formula": "SnNb2O6", "space_group": "C2/c", "property": "point defect", "of": {"defect": "In on Sn's site"}, "method": {"name": "DD-RSH-CAM supercell at one k-point, with the atoms held where r²SCAN left them after a search in PBEsol, and corrected for its size", "program": "VASP 6.6.1, with our DFT code for the band gap and the permittivities, and pydefect 0.10.1 for the correction", "known_error": "Seventeen donors' levels were 0.19 eV from measured ones on average, but the six deeper than 0.1 eV were 0.4 off and the worst 1.7."}, "notes": ["Charges from +1 to −1 were calculated, in a supercell of 72 atoms whose images lie 10.4 Å apart. There, at one mean-value k-point, away from Γ, VASP relaxed seven defect structures with PBEsol, and then, with r²SCAN, the best at each charge that the defect held. A relaxation stops, often at its first step in the second functional, once it is predicted to gain under 4 meV more in the first or 8 meV in the second, and that gain is counted. One that runs out of steps may have up to 50 meV left. The size correction (after Kumagai and Oba) uses a static permittivity of 20 to over 200 by axis.", "VASP then ran DD-RSH-CAM on four of the defect's structures and on the perfect cell, with the atoms held. Those are the states that were stable in r²SCAN or might become so, and the hybrid hasn't tested any other charge. The valence-band top is the perfect cell's highest level, moved by r²SCAN's step from its k-point to the true top, and the gap of 2.8 eV is DD-RSH-CAM's by our DFT code. These values leave out spin–orbit coupling, which hardly changes the ground state's gap. DD-RSH-CAM's share of exact exchange falls from 100% at short range to 16% at long range, which is the inverse of the crystal's electronic permittivity, and is half way between at 0.4 Å. Where a band edge is made of d levels whose shell isn't full, DD-RSH-CAM's gap can be far too wide: by 1 to 3 eV in the monoxides from MnO to NiO (Liu et al., 2020, J. Phys.: Condens. Matter 32, 015502). In our tests it is 0.7 eV too wide in TiO₂, whose shell is empty, and in LiCoO₂, whose cobalt has no moment, it is 6.5 eV where HSE06 gives 4.2.", "Only the nearest neighbours are listed, so longer bonds may be left out.", "The remaining notes are on the crystal's structure and ground state.", "The gap in r²SCAN is typically 20 to 30% too narrow, by our tests."], "values": {"host_band_gap_eV": 2.83, "stable_charges": [1, 0, -1], "transition_levels": [{"charges": "+1/0", "above_valence_band_eV": 1.18, "below_conduction_band_eV": 1.65}, {"charges": "0/-1", "above_valence_band_eV": 1.53, "below_conduction_band_eV": 1.3}]}, "structure": {"cell": {"a": 17.168, "b": 4.892, "c": 5.586, "beta": 91.4}, "sites": [["Sn", "4e", 0, 0.2273, 0.25], ["Nb", "8f", 0.1699, 0.2407, 0.6749], ["O", "8f", 0.0729, 0.0804, 0.5931], ["O", "8f", 0.1435, 0.4605, 0.9267], ["O", "8f", 0.2192, 0.0607, 0.3508]], "relaxed_in": "r²SCAN", "starting_structure": "a measured one from the Crystallography Open Database"}, "ground_state": {"method": "r²SCAN", "program": "our DFT code", "energy_above_hull_meV_per_atom": 0, "magnetic_order": "none"}, "notes_on_the_results": {"notes": ["As the Fermi level rises through the gap, the defect's charge goes from +1 to 0, then −1. (+1/0) lies 1.18 eV above the valence-band top and 1.65 eV below the conduction-band bottom. (0/−1) lies 1.53 eV above the valence-band top and 1.30 eV below the conduction-band bottom.", "Counting from the valence-band top, the study from r²SCAN's energies, in HSE06's gap of 2.5 eV, has (+1/0) at 0.99 eV; (0/−1) at 1.34 eV. That puts (+1/0) 1.51 eV and (0/−1) 1.16 eV below HSE06's conduction-band bottom.", "At a charge of −1, it has 4 O at 2.36 to 2.51 Å, where Sn had 4 O at 2.16 to 2.37 Å. At a charge of 0, with one unpaired electron and 56% of the atoms' spin on one In, it has 4 O at 2.19 to 2.33 Å, where Sn had 4 O at 2.16 to 2.37 Å. At a charge of +1, it has 4 O at 2.07 to 2.15 Å, where Sn had 4 O at 2.16 to 2.37 Å, and lies 0.3 Å off the site."]}, "run_times": {"this_property": ["Our DFT code, r²SCAN DFPT permittivity and Born charges with their ground state (18 atoms, 72 k-points, 72-point k-mesh for the density and further k-points of its own for the field's response): 16 s on 16 vCPUs (AMD EPYC).", "Our DFT code, RPA@r²SCAN dielectric matrix at one q-point with its ground state (18 atoms, 6 k-points, 978 empty bands, 150 eV screening cutoff): 25 s on 16 vCPUs (AMD EPYC).", "Our DFT code, DD-RSH-CAM single point (18 atoms, 36 k-points): 41 s on 16 vCPUs (AMD EPYC).", "Our DFT code, DD-RSH-CAM's screened stand-in single point with band energies (18 atoms, 36 k-points, bands at 3 k-points): 88 s on 16 vCPUs (AMD EPYC).", "Our DFT code, r²SCAN single point (18 atoms, 36 k-points): 10 s on 4 vCPUs (Intel Xeon Platinum 8488C).", "Our DFT code, HSE06 single point with band energies (18 atoms, 36 k-points, bands at 3 k-points): 58 s on 16 vCPUs (AMD EPYC).", "Our DFT code, r²SCAN single point with band energies (18 atoms, 100 k-points, bands at 4 k-points): 18 s on 4 vCPUs (AMD EPYC 9R45).", "Our DFT code, r²SCAN DFPT Γ-point phonons, permittivity and Born charges with their ground state (18 atoms, 72 k-points, 72-point k-mesh for the density and further k-points of its own for the field's response): 53 s on 16 vCPUs (Intel Xeon).", "Our DFT code, r²SCAN DFPT Γ-point phonons with their ground state (18 atoms, 270 k-points): 3.0 min on 16 vCPUs (Intel Xeon).", "pydefect, finite-size charge corrections, 15 runs: 2 to 4 s each on 4 vCPUs, summing to 39 s.", "Its runs, timed or not, include those on the perfect crystal, and the semilocal search for the defect's structures."]}}